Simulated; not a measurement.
{"formula": "TiNb2Ga2", "space_group": "P4/mbm", "property": "relaxed structure and formation energy", "method": {"name": "r²SCAN", "program": "dft", "known_error": "On alloys and other crystals with few anions or none in our tests, it missed measured formation enthalpies by 0.05 eV per atom and volumes by 1.5% on average. Its competing phases and elements may have used any of our builds. Put on one zero, their energies agreed within 0.13 meV per atom in nine of ten, but about one magnetic run in fifty ended in another state."}, "notes": ["A learned potential took the relaxation's first steps, and DFT finished it. No distortion of lower symmetry was looked for, except any that an order of spins or orbitals brings, so the crystal may be unstable against one.", "The hull is built from a list of measured and predicted phases of these elements, in the same method. Most of those were relaxed by a learned potential and then loosely by DFT, which in a few left the potential's cell as it was.", "In our tests the cohesive energies of 22 transition metals missed by 0.4 eV per atom on average, and a compound carries its elements' errors in proportion.", "The states at the Fermi level are averaged over about 0.1 eV.", "The formation energy is relative to ω-Ti (lower in r²SCAN than its usual form), bcc Nb and α-Ga.", "Our list of phases has no other structure of this formula, so none was compared."], "values": {"formation_energy_eV_per_atom": -0.444, "energy_above_hull_meV_per_atom": 27, "cohesive_energy_eV_per_atom": 5.09, "band_gap_eV": 0.0, "states_at_fermi_level_per_eV_per_atom": 0.73, "unenhanced_sommerfeld_coefficient_mJ_per_K2_per_mol_of_atoms": 1.71, "density_g_per_cm3": 7.47, "volume_Å3_per_atom": 16.59, "magnetic_order": "none", "dimensions_of_bonding": 3, "is_polar": false, "nearest_neighbours_Å": {"Ga–Ga": 2.48, "Nb–Ga": 2.61, "Ti–Ga": 2.71}, "neighbours": {"Ti": "4 Ga at 2.71 Å, 8 Nb at 3.09 Å and 2 Ti at 3.51 Å", "Nb": "6 Ga (2 at 2.61 and 4 at 2.73 Å), 4 Ti at 3.09 Å and 1 Nb at 3.37 Å", "Ga": "1 Ga at 2.48 Å, 6 Nb (2 at 2.61 and 4 at 2.73 Å) and 2 Ti at 2.71 Å"}, "lowest_mixture_of_other_formulas": [{"formula": "Nb3Ga2", "space_group": "P4/mbm", "share_of_atoms": 0.5, "formation_energy_eV_per_atom": -0.449, "structure_is_from": "the Materials Project"}, {"formula": "TiNbGa", "space_group": "P6_3/mmc", "share_of_atoms": 0.3, "formation_energy_eV_per_atom": -0.471, "structure_is_from": "Alexandria"}, {"formula": "TiGa", "space_group": "P4/mmm", "share_of_atoms": 0.2, "formation_energy_eV_per_atom": -0.527, "structure_is_from": "the Materials Project"}], "energy_above_that_mixture_meV_per_atom": 27}, "structure": {"cell": {"a": 6.872, "c": 3.514}, "sites": [["Ti", "2a", 0, 0, 0], ["Nb", "4h", 0.1735, 0.6735, 0.5], ["Ga", "4g", 0.3725, 0.8725, 0]], "relaxed_in": "r²SCAN", "before_relaxation": {"source": "a calculated one from the Alexandria database", "space_group": "P4/mbm", "cell": {"a": 6.906, "c": 3.539}, "sites": [["Ti", "2a", 0, 0, 0], ["Nb", "4h", 0.1737, 0.6737, 0.5], ["Ga", "4g", 0.3722, 0.8722, 0]]}}, "notes_on_the_results": {"notes": ["No lower state came from starting with parallel or opposed spins."]}, "run_times": {"relaxation_and_ground_state": ["The learned potential PET-MAD, first guess at the structure, which DFT may not use (10 atoms): 11 s on 4 vCPUs (AMD EPYC).", "r²SCAN single point, 10 runs: from 9 s (10 atoms, 180 k-points, light settings) to 38 s (20 atoms, 96 k-points, spin-polarised, light settings) on 4 vCPUs (AMD EPYC), summing to 3.0 min.", "r²SCAN single point, 2 runs (20 atoms, spin-polarised, light settings): 15 s (90 k-points) and 19 s (96 k-points) on 16 vCPUs (AMD EPYC).", "r²SCAN relaxation (10 atoms, 224 k-points, 5 steps): 12 s on 4 vCPUs (AMD EPYC).", "r²SCAN single point with band energies (10 atoms, 252 k-points, bands at 148 k-points): 8 s on 16 vCPUs (AMD EPYC).", "Together these used 25 vCPU-minutes."]}}